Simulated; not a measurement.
{"step": "Ti(CH3CH(CH3)O)3(CH3C(CH3)O)* → Ti(CH3CH(CH3)O)3* + CH3C(CH3)O*", "face": "C54-TiSi₂(111)", "about": "Part of a network of reactions for the thermal atomic layer deposition of TiSi2 on itself. The slab was cut from the crystal at rev-vdW-DF2's lattice (a = 4.805, b = 8.267, c = 8.541 Å), and is 6.9 Å thick, with its lowest 42% of atoms held and Si outermost. In rev-vdW-DF2 it had the lowest surface energy of 26 endings of 9 low-index faces that aren't polar, each in its smallest cell, at chemical potentials midway between those of the film's equilibria with its two neighbouring solids. In rev-vdW-DF2's tests of this slab with Cl, CO and an adatom, a finer k-mesh than the energies' moved an energy of adsorption by up to 0.01 eV (1.1%), a wider cell (where the site was the same) by 0.006 eV (0.5%), and more held layers by 0.04 eV (3.5%), where the percentages are of those energies' mean size. The film is taken to be this form of the crystal, though it may grow in another, or be amorphous.", "method": "Plane-wave PAW DFT in our DFT code. rev-vdW-DF2 made the structures and vibrations, from starts that learned potentials proposed, and r²SCAN+rVV10, optB88-vdW and RPBE are single points on those structures. optB88-vdW is close kin to rev-vdW-DF2, so their agreement shows little, and RPBE has no dispersion, so it binds large fragments too weakly. A star marks what is adsorbed. Each fragment is alone in its cell on a clean face, where a film that grows is crowded and rough. Energies are electronic, with no zero-point energy unless they say so. The slab is Ti32Si64, with its lowest 40 atoms held, in a cell of 1.82 nm² by 25 Å, with a dipole correction. Its k-mesh is 2×2 shifted for structures and 2×2 shifted for energies, which are extrapolated from a Gaussian smearing of 0.2 eV. Each energy had a search for lower electronic states. rev-vdW-DF2's also tested for a magnet, and the other methods have spin only where it found one. Wavenumbers are with the slab held still, so by the reduced mass the stretch of a bond to one of its atoms is too low, by up to about half where that atom is much the lighter. Reactants and products are each at their lowest found, and apart, from runs that aren't among those timed here. Atoms count as bonded within 1.22 times the sum of their covalent radii plus 0.1 Å, and hollows of different stacking aren't told apart.", "search": "The learned potential PET-MAD began 18 scans and 40 guesses with the bonds half made, and refined the lowest, which it also tried at 24 other places. Another learned potential climbed from 32 copies of the lowest tops. DFT tried 4 of the lowest paths, and a lower one may exist. Moves between sites and conformers are taken to be faster than the step. One calculator jumped between all these structures, which is the likely cause of any warning on its trajectory's energy.", "known_errors": ["Against 15 barriers of small molecules on Ru, Rh, Ir and NiAl, derived from measurements (three are those of functionals that match molecular beams, one of them RPBE), the mean absolute error was 0.41 eV (46% of the mean size) in rev-vdW-DF2, 0.50 (55%) in r²SCAN+rVV10, 0.35 (39%) in optB88-vdW and 0.16 (18%) in RPBE. On average rev-vdW-DF2 put the 7 from the gas 0.56 eV (77%) too low, the 5 splittings on the surface 0.29 eV (31%) too low and the 3 recombinations 0.28 eV (22%) too high. In rev-vdW-DF2, 29 differences between them of over 0.2 eV (0.87 on average) were 58% off, and 86% had the right sign. So rev-vdW-DF2 missed our pass mark (0.2 eV and 25%, with differences under 50% off and 85% right in sign). RPBE met it. Trends between faces are barely tested. No measured case had a halogen, a precursor or a large ligand, or was on Mo or a silicide.", "In all 26 whole reactions that were checked against tabulated enthalpies (of metal halides, carbonyls and RuO₄), all four methods put the way from the gaseous precursor to the film too far uphill, by a mean 1.6 to 1.9 eV a molecule (47% to 57% of the mean size). Their spread doesn't show this error, and how it's shared among the steps is unknown.", "A random 162 steps were searched again on PET-MAD alone, about three times as hard and from another seed. In rev-vdW-DF2 its top was over 0.1 eV lower (about 14% of a typical barrier) in 24, and that much higher in 11. Only 10 of the lower ones were converged saddles that lead to the products, and those were at most 0.5 eV lower.", "As a test of the program alone, VASP made r²SCAN+rVV10 single points on the same structures for 1099 steps of smaller fragments without spin. Its barriers differed from our DFT code's by a mean 0.004 eV (0.6% of their mean size), and by at most 0.03."], "outcome": "The top is a saddle that was converged on DFT's forces, with a negative curvature along its mode. DFT relaxations from its two sides gave the structures before and after it. Those could stop at 0.05 eV/Å, so either may be a shelf and no true minimum.", "top_above_the_reactants_eV": {"rev-vdW-DF2": 0.75, "r²SCAN+rVV10": 0.8, "optB88-vdW": 0.76, "RPBE": 0.73, "range": "0.07 eV, 9% of their mean size (0.05 eV without RPBE)"}, "reaction_energy_eV": {"rev-vdW-DF2": -0.27, "r²SCAN+rVV10": -0.2, "optB88-vdW": -0.18, "RPBE": -0.49, "range": "0.31 eV, 109% of their mean size (0.09 eV without RPBE)", "signs": "agree"}, "rates": {"about": "By transition-state theory, at kT/h over the highest in free energy of the top and the two sides, with no tunnelling, diffusion or count of equivalent paths. Where two fragments meet, a constant is per site, and is to be multiplied by both coverages. The adsorbate's atoms vibrate harmonically on a rigid slab, with imaginary modes and those under 50 cm⁻¹ raised to that, which understates the entropy of what is loosely bound.", "°C": [200, 300, 400], "forward": {"rev-vdW-DF2_zero_point_change_to_the_top_eV": -0.02, "rev-vdW-DF2_prefactor_over_the_top_at_300_°C_per_s": "1.3e+13", "log10_rate_constant_per_s": {"rev-vdW-DF2": [5.3, 6.7, 7.7], "r²SCAN+rVV10": [4.7, 6.2, 7.3], "optB88-vdW": [5.2, 6.6, 7.6], "RPBE": [5.5, 6.9, 7.8], "range": [0.8, 0.7, 0.5], "range_without_RPBE": [0.6, 0.5, 0.4]}}, "backward": {"rev-vdW-DF2_zero_point_change_to_the_top_eV": 0.0, "rev-vdW-DF2_prefactor_over_the_top_at_300_°C_per_s": "3.3e+11", "log10_rate_constant_per_s": {"rev-vdW-DF2": [0.6, 2.5, 3.8], "r²SCAN+rVV10": [0.8, 2.6, 3.9], "optB88-vdW": [1.4, 3.2, 4.4], "RPBE": [-1.6, 0.7, 2.3], "range": [3.0, 2.5, 2.1], "range_without_RPBE": [0.8, 0.7, 0.6]}}}, "in_rev-vdW-DF2": {"apart": {"Ti(CH3CH(CH3)O)3(CH3C(CH3)O)*": "Ti to 2 Si and 1 Ti; O to 1 Si (×2); C to 1 Si", "Ti(CH3CH(CH3)O)3*": "Ti to 3 Si and 1 Ti; O to 1 Si", "CH3C(CH3)O*": "C to 1 Si; O to 1 Si and 1 Ti"}, "along_the_path": {"before": {"eV_against_the_top_on_the_structures_mesh": -0.63, "parting_Ti1–O44_Å": 1.9, "bonded": "Ti to 3 Si and 1 Ti; O to 1 Si (×2); C to 1 Si; O to 1 Ti"}, "top": {"eV_against_the_top_on_the_structures_mesh": 0.0, "parting_Ti1–O44_Å": 2.81, "bonded": "Ti to 1 Si; O to 1 Si; C to 1 Si; O to 1 Ti"}, "after": {"eV_against_the_top_on_the_structures_mesh": -0.24, "parting_Ti1–O44_Å": 4.33, "bonded": "Ti to 2 Si and 1 Ti; O to 1 Si; C to 1 Si; O to 1 Ti"}}, "at_the_top": {"bonds_to_the_slab_Å": {"Ti1–Si(s)": [2.59], "O34–Si(s)": [1.84], "C39–Si(s)": [1.96], "O44–Ti(s)": [1.94]}, "own_bonds_Å": {"C2–C6": 1.52, "C6–C8": 1.52, "Ti1–O12": 1.8, "C6–O12": 1.43, "C13–C17": 1.52, "C17–C19": 1.52, "Ti1–O23": 1.77, "C17–O23": 1.42, "C24–C28": 1.52, "C28–C30": 1.52, "Ti1–O34": 2.04, "C28–O34": 1.48, "C35–C39": 1.53, "C39–C40": 1.52, "C39–O44": 1.43}, "bader_charge_e": -1.03, "bader_charges_e": {"Ti1": 1.89, "C2": 0.02, "C6": 0.5, "C8": 0.02, "O12": -1.05, "C13": 0.02, "C17": 0.52, "C19": 0.03, "O23": -1.07, "C24": 0.01, "C28": 0.43, "C30": 0.02, "O34": -1.29, "C35": 0.02, "C39": -0.09, "C40": 0.01, "O44": -1.1}, "work_function_eV": {"clean": 4.68, "with_it": 3.58}, "d_band_centre_of_the_bonded_atoms_when_clean_eV": 1.13, "largest_move_of_a_slab_atom_Å": 0.61, "wavenumbers_cm-1": "47i 32 43 47 54 60 67 72 80 86 102 103 114 117 123 128 153 158 179 201 212 223 229 234 238 247 256 265 267 286 293 307 313 336 360 386 410 418 423 427 439 450 457 543 572 581 603 778 794 841 843 882 894 900 901 902 909 911 912 915 945 960 994 1080 1084 1089 1106 1113 1118 1120 1132 1137 1144 1146 1157 1300 1305 1307 1309 1311 1323 1334 1341 1342 1349 1351 1358 1360 1365 1411 1415 1419 1422 1424 1425 1426 1428 1432 1434 1436 1439 1442 1446 1452 1455 2876 2899 2899 2926 2927 2938 2940 2940 2943 2945 2947 2974 2992 2999 3002 3003 3003 3009 3011 3012 3018 3021 3023 3026 3032 3035 3038", "structure_Å": "Ti1 0.00 0.00 1.80; C2 2.41 2.26 3.32; H3 2.92 2.67 4.20; H4 1.36 2.59 3.32; H5 2.89 2.67 2.42; C6 2.50 0.74 3.31; H7 2.05 0.34 4.24; C8 3.94 0.26 3.20; H9 4.00 -0.84 3.19; H10 4.53 0.63 4.05; H11 4.40 0.64 2.27; O12 1.74 0.21 2.22; C13 -1.72 2.82 3.59; H14 -0.78 3.37 3.40; H15 -2.25 2.70 2.63; H16 -2.35 3.42 4.26; C17 -1.43 1.46 4.21; H18 -2.39 0.94 4.40; C19 -0.65 1.55 5.52; H20 -1.24 2.10 6.26; H21 -0.45 0.54 5.91; H22 0.30 2.07 5.37; O23 -0.72 0.65 3.28; C24 1.63 -3.17 3.16; H25 1.79 -3.98 2.43; H26 2.31 -2.34 2.90; H27 1.90 -3.55 4.15; C28 0.18 -2.72 3.15; H29 0.03 -1.94 3.93; C30 -0.80 -3.86 3.37; H31 -0.61 -4.33 4.34; H32 -0.68 -4.62 2.59; H33 -1.84 -3.50 3.34; O34 -0.14 -2.03 1.89; C35 -4.65 0.95 2.49; H36 -4.09 1.16 3.41; H37 -4.73 1.88 1.91; H38 -5.67 0.63 2.77; C39 -3.96 -0.15 1.68; C40 -3.74 -1.41 2.50; H41 -3.05 -1.18 3.34; H42 -3.28 -2.21 1.89; H43 -4.68 -1.79 2.91; O44 -2.72 0.32 1.14; Si(s) -0.33 1.87 0.04; Si(s) 0.07 -2.82 0.23; Si(s) -5.05 -0.55 0.11; Ti(s) -2.61 0.50 -0.78"}}, "notes": ["Whatever has over nine atoms other than H is in a wider cell than the rest. Each energy is taken against its own cell's clean slab."], "run_times": ["a search for a fragment's poses with the learned potential PET-MAD (140 atoms): 2,509 s on 16 vCPUs (Intel Xeon).", "a search for a step's saddles with the learned potential PET-MAD (140 atoms): 2,261 s on 16 vCPUs (AMD EPYC).", "rev-vdW-DF2 search for a saddle and its ends in our DFT code, with the learned potential PET-MAD choosing the steps, 2 runs (140 atoms): 1,576 to 2,296 s each on 16 vCPUs (AMD EPYC, Intel Xeon).", "rev-vdW-DF2 relaxation of a slab in our DFT code (96 atoms): 48 s on 16 vCPUs (AMD EPYC).", "rev-vdW-DF2 single point on a slab in our DFT code, with a search for lower electronic states, 3 runs (96 to 140 atoms): 31 to 830 s each on 16 vCPUs (AMD EPYC, Intel Xeon).", "r²SCAN+rVV10 single point on a slab in our DFT code, with a search for lower electronic states, 2 runs (96 to 140 atoms): 117 to 217 s each on 16 vCPUs (AMD EPYC, Intel Xeon).", "optB88-vdW single point on a slab in our DFT code, with a search for lower electronic states, 2 runs (96 to 140 atoms): 30 to 70 s each on 16 vCPUs (AMD EPYC, Intel Xeon).", "RPBE single point on a slab in our DFT code, with a search for lower electronic states, 2 runs (96 to 140 atoms): 22 to 46 s each on 16 vCPUs (AMD EPYC, Intel Xeon).", "searches for saddles and their ends with a learned potential, and not DFT (140 atoms): 35 s on one shared H100.", "rev-vdW-DF2 force constants of an adsorbate by finite differences in our DFT code, 8 runs (140 atoms): 640 to 3,652 s each on 16 vCPUs (AMD EPYC, Intel Xeon)."]}